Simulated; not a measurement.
{"formula": "C2H6N8O4", "space_group": "P-1", "property": "spin–orbit splittings at the band edges", "method": {"name": "r²SCAN with spin–orbit coupling", "program": "dft", "known_error": "In our tests on 11 semiconductors with no atom heavier than tellurium, r²SCAN's split-off energies were typically 5% under the measured ones (in Carrier and Wei, arXiv:cond-mat/0403409), while its gaps are usually too narrow, and its spin splittings have had only one test against measurement (Sakano et al., arXiv:1205.3005)."}, "notes": ["The bands, and so the gap, were made self-consistent with spin–orbit coupling, with no atom moved.", "The crystal has an inversion, which with time reversal keeps every level twofold, so no band's spins are split.", "Coordinates of k are in the reciprocal axes of the conventional cell.", "The remaining notes are on the crystal's structure and ground state.", "In a crystal of molecules, the gap in r²SCAN+rVV10 was typically 35 to 45% narrower than by G₀W₀ in our tests."], "structure": {"cell": {"a": 6.451, "b": 7.192, "c": 9.619, "alpha": 110.96, "beta": 95.98, "gamma": 105.98}, "sites": [["C", "2i", 0.067, 0.4278, 0.2891], ["C", "2i", 0.2986, 0.8305, 0.0683], ["H", "2i", 0.0805, 0.1501, 0.3288], ["H", "2i", 0.2004, 0.7397, 0.4169], ["H", "2i", 0.2083, 0.7581, 0.1355], ["H", "2i", 0.2709, 0.5804, 0.5029], ["H", "2i", 0.3561, 1.0019, 0.1239], ["H", "2i", 0.4355, 0.7715, 0.046], ["O", "2i", 0.1706, -0.0004, 0.4152], ["O", "2i", 0.3797, 0.0669, 0.6314], ["O", "2i", 0.4515, 0.6601, 0.713], ["O", "2i", 0.4904, 0.4526, 0.8237], ["N", "2i", 0.0219, 0.2204, 0.2634], ["N", "2i", 0.0434, 0.5637, 0.8332], ["N", "2i", 0.1164, 0.9011, 0.8719], ["N", "2i", 0.1491, 0.7664, 0.9232], ["N", "2i", 0.1957, 0.5945, 0.411], ["N", "2i", 0.2873, 0.1265, 0.5469], ["N", "2i", 0.2968, 0.3263, 0.574], ["N", "2i", 0.4223, 0.4814, 0.7135]], "relaxed_in": "r²SCAN+rVV10", "starting_structure": "a measured one from the Crystallography Open Database"}, "values": {"r²SCAN_gap_without_the_coupling_eV": 2.88, "r²SCAN_gap_with_the_coupling_eV": 2.88, "valence_top_at": "near k = (0.46, 0, −0.42)", "conduction_bottom_at": "zone-boundary point k = (0.5, −0.5, 0.5)", "valence_spin_splitting_meV": 0, "valence_spin_splitting_coefficient_α_eV_Å": 0, "conduction_spin_splitting_meV": 0, "conduction_spin_splitting_coefficient_α_eV_Å": 0}, "ground_state": {"method": "r²SCAN+rVV10", "program": "dft", "energy_above_hull_meV_per_atom": 570, "magnetic_order": "none"}, "notes_on_the_results": {"notes": ["Without the coupling, neither edge is a threefold level that lies clear of the other bands, so no split-off energy is given.", "The remaining notes are on the crystal's structure and ground state.", "Its volume ends 5% smaller than in the measured structure from which it began. The calculation leaves out thermal and zero-point expansion.", "Another structure of this formula, in space group C2/m, made of separate C₂O₂N₈ and H₃O groups, lies 130 meV per atom below the crystal."]}, "run_times": {"this_property": ["r²SCAN single point, 2 runs (40 atoms): 4 s (24 k-points) and 19 s (120 k-points) on 16 vCPUs.", "r²SCAN single point with band energies, 2 runs (40 atoms, 24 k-points): 6 s (bands at 44 k-points) and 10 s (bands at 114 k-points) on 16 vCPUs (AMD EPYC).", "r²SCAN+SOC single point with band energies (40 atoms, 24 k-points, with a search for the band edges over many further k-points): 18 s on 16 vCPUs (AMD EPYC).", "Together these used 15 vCPU-minutes."]}}